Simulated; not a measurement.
{"formula": "Lu7Pd2Te2", "space_group": "Imm2", "property": "optical response and colour of a metal", "method": {"name": "r²SCAN", "program": "dft", "known_error": "In our tests on 21 metals, its reflectance near 633 nm missed the measured one by 4 percentage points in the median, but by 19 to 28 in copper, TiN and AuAl₂, and in an earlier test by 38 in VN."}, "notes": ["The spectrum is that of independent particles, without local fields or spin–orbit coupling. The free electrons' damping isn't calculated, but taken as 0.1 eV. The transitions between bands are smeared by 0.1 eV, and their lifetimes, which would smooth peaks and dips, are left out.", "A reflectance is a flat surface's at normal incidence, and the colour is that of its mirror reflection in daylight. They and ε are means over polarisations. The film is free-standing and has that mean ε, and the sunlight is AM1.5G. The sphere is far smaller than the wavelength, and a value for a range is a mean over photon energy.", "The lowest plasmon is taken as the first energy at which ε₁ rises through zero with an ε₂ under 2, or under 5 if that zero is sharp. The strongest peak of energy loss can lie far higher. Over 8 eV ε₁ often grazes zero, so the plasmon can be many eV wide, and another zero could have counted. Its energy hasn't been tested against measurement."], "structure": {"cell": {"a": 3.888, "b": 15.203, "c": 9.466}, "sites": [["Lu", "2a", 0, 0, 0], ["Lu", "4d", 0, 0.1306, 0.4135], ["Lu", "4d", 0, 0.3162, 0.6239], ["Lu", "4d", 0, 0.3569, 0.2664], ["Pd", "4d", 0, 0.2369, 0.9303], ["Te", "2a", 0, 0, 0.6585], ["Te", "2b", 0, 0.5, 0.7635]], "relaxed_in": "r²SCAN", "starting_structure": "a measured one from the Crystallography Open Database"}, "values": {"unscreened_plasma_energy_of_free_electrons_eV": 2.14, "least_unscreened_plasma_energy_over_polarisations_eV": 0.89, "polarisation_of_plasmon_and_onset": "along a", "lowest_plasmon_eV": 14.75, "interband_onset_eV": null, "reflectance_percent": {"450 nm": 35, "550 nm": 46, "633 nm": 50, "650 nm": 51}, "permittivity_at_633_nm": {"ε1": -1.0, "ε2": 14}, "interband_ε2": {"0.5 eV": 43, "0.75 eV": 30, "1 eV": 25, "1.25 eV": 21, "1.5 eV": 21, "2 eV": 13, "3 eV": 7.4, "5 eV": 8.5}, "plasmonic_quality_−ε1/ε2_at_633_nm": 0.08, "colour_CIELAB": {"L*": 73, "a*": 2, "b*": 12, "C*": 12}, "sunlight_absorbed_by_an_opaque_piece_percent": 50, "daylight_through_a_10_nm_film_percent": 38, "width_of_hyperbolic_range_eV": 0.0, "absorption_of_a_small_sphere_in_water_um2_per_um3": {"400 to 700 nm": 22, "700 to 1350 nm": 6.5}, "mean_interband_ε2_from_800_to_2500_nm": 27}, "ground_state": {"method": "r²SCAN", "program": "dft", "energy_above_hull_meV_per_atom": 0, "magnetic_order": "none"}, "notes_on_the_results": {"notes": ["The free electrons' plasma energy is 2.14 eV (3.4 along a, 0.9 along b and 1.1 along c). The plasmon is given for light polarised along a, where the crystal conducts best. That polarisation's ε₁ first rises through zero at 1.01 eV, but with an ε₂ of 19 that is too damped to count as a plasmon. The lowest zero that is sharp, or has little loss, is the plasmon at 14.75 eV.", "Up to 8 eV, the mean ε₂ of the transitions between bands has a local peak of 8.9 at 4.6 eV. For light polarised along a, the ε₂ of the transitions between bands is already over 1 at 0.3 eV, the lowest energy that is looked at, so no onset is given. A clear window, in which it stays under 1 just above the plasmon, is looked for only where the plasmon lies under 5 eV.", "At 633 nm, by axis, ε is −5.3 + 12i along a, 3.5 + 14i along b and −1.3 + 15i along c. Depending on the polarisation, it reflects 56% along a, 44% along b and 51% along c, a contrast of 13 points by the unrounded values.", "The absorption of a small sphere of it in water has no strong, clear peak between 0.5 and 5 eV, but rises to 48 μm² per μm³ by 5 eV. The sphere's plasmon needs ε₁ near −3.5 and a small ε₂.", "From 1.41 eV to 2.44 eV, ε₁ is negative for one polarisation and positive for another, and that is the widest of several such stretches. But to count as hyperbolic it has to be larger in size than ε₂ in both, and no such range is 0.05 eV wide. Within that stretch it comes nearest at 2.00 eV, where ε is −5.0 + 11i along a, 3.7 + 14i along b and −1.2 + 15i along c."]}, "run_times": {"this_property": ["r²SCAN single point with independent-particle optics (11 atoms, 225 k-points, 248 bands, k·p interpolation between the k-points): 5.2 min on 4 vCPUs (AMD EPYC)."]}}